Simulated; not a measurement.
{"formula": "YZrSi", "space_group": "P4/nmm", "property": "optical response and colour of a metal", "method": {"name": "r²SCAN", "program": "dft", "known_error": "In our tests on 21 metals, its reflectance near 633 nm missed the measured one by 4 percentage points in the median, but by 19 to 28 in copper, TiN and AuAl₂, and in an earlier test by 38 in VN."}, "notes": ["The spectrum is that of independent particles, without local fields or spin–orbit coupling. The free electrons' damping isn't calculated, but taken as 0.1 eV. The transitions between bands are smeared by 0.1 eV, and their lifetimes, which would smooth peaks and dips, are left out.", "A reflectance is a flat surface's at normal incidence, and the colour is that of its mirror reflection in daylight. They and ε are means over polarisations. The film is free-standing and has that mean ε, and the sunlight is AM1.5G. The sphere is far smaller than the wavelength, and a value for a range is a mean over photon energy.", "These are the figures of the magnetic order that is given, and can change much with that order. The plasma energy and colour can be far off if the moments are false.", "The lowest plasmon is taken as the first energy at which ε₁ rises through zero with an ε₂ under 2, or under 5 if that zero is sharp. The strongest peak of energy loss can lie far higher. Over 8 eV ε₁ often grazes zero, so the plasmon can be many eV wide, and another zero could have counted. Its energy hasn't been tested against measurement."], "caution": "The crystal's structure or ground state is in some doubt; see the notes after the results.", "values": {"unscreened_plasma_energy_of_free_electrons_eV": 2.92, "least_unscreened_plasma_energy_over_polarisations_eV": 1.8, "polarisation_of_plasmon_and_onset": "across c", "lowest_plasmon_eV": 15.17, "interband_onset_eV": null, "reflectance_percent": {"450 nm": 48, "550 nm": 50, "633 nm": 46, "650 nm": 45}, "permittivity_at_633_nm": {"ε1": 8.5, "ε2": 17}, "interband_ε2": {"0.5 eV": 35, "0.75 eV": 32, "1 eV": 22, "1.25 eV": 18, "1.5 eV": 14, "2 eV": 17, "3 eV": 14, "5 eV": 7.1}, "colour_CIELAB": {"L*": 75, "a*": -4, "b*": 1, "C*": 4}, "sunlight_absorbed_by_an_opaque_piece_percent": 50, "daylight_through_a_10_nm_film_percent": 24, "width_of_hyperbolic_range_eV": 0.0, "absorption_of_a_small_sphere_in_water_um2_per_um3": {"400 to 700 nm": 14, "700 to 1350 nm": 6.9}, "mean_interband_ε2_from_800_to_2500_nm": 24}, "structure": {"origin_choice": 2, "cell": {"a": 4.183, "c": 7.839}, "sites": [["Y", "2c", 0.25, 0.25, 0.3488], ["Zr", "2a", 0.75, 0.25, 0], ["Si", "2c", 0.25, 0.25, 0.7436]], "relaxed_in": "r²SCAN", "starting_structure": "a calculated one from the Alexandria database"}, "ground_state": {"method": "r²SCAN", "program": "dft", "energy_above_hull_meV_per_atom": 44, "magnetic_order": "ferrimagnetic", "kind_of_order_is_decided_in_this_method": false}, "notes_on_the_results": {"notes": ["The free electrons' plasma energy is 2.92 eV (3.3 across c and 1.8 along c). The plasmon is given for light polarised across c, where the crystal conducts best. That polarisation's ε₁ first rises through zero at 1.06 eV, but with an ε₂ of 21 that is too damped to count as a plasmon. The lowest zero that is sharp, or has little loss, is the plasmon at 15.17 eV.", "Up to 8 eV, the mean ε₂ of the transitions between bands has local peaks of 20 at 2.3 eV and 9.2 at 6.8 eV. For light polarised across c, the ε₂ of the transitions between bands is already over 1 at 0.3 eV, the lowest energy that is looked at, so no onset is given. A clear window, in which it stays under 1 just above the plasmon, is looked for only where the plasmon lies under 5 eV.", "At 633 nm, depending on the polarisation, it reflects 43% across c and 52% along c, a contrast of 9 points.", "Between 0.5 and 5 eV, a small sphere of it in water absorbs with its most prominent peak at 4.28 eV, where its cross-section for each volume is 56 μm² per μm³ and ε is −0.03 + 5.4i for the polarisation that absorbs most. The sphere's plasmon needs ε₁ near −3.5 and a small ε₂.", "From 5.55 eV to 6.83 eV, ε₁ is negative for one polarisation and positive for another, and that is the widest of several such stretches. But to count as hyperbolic it has to be larger in size than ε₂ in both, and no such range is 0.05 eV wide. Within that stretch it comes nearest at 6.46 eV, where ε is −1.1 + 7.9i across c and 1.0 + 7.3i along c.", "The remaining notes are on the crystal's structure and ground state.", "The magnetic order is undecided, since the lowest states are too close to rank with confidence. DFT often gives a metal weak moments that the real one lacks, so this one's may not be real."]}, "run_times": {"this_property": ["r²SCAN single point with independent-particle optics (6 atoms, 648 k-points, 324-point k-mesh for the optics, 88 bands, k·p interpolation between the k-points, spin-polarised): 86 s on 4 vCPUs (AMD EPYC)."]}}